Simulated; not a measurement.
{"formula": "YIn3S6", "space_group": "P2_1/m", "property": "Seebeck coefficient against doping and temperature", "of": {"carriers": "electrons"}, "method": {"name": "Boltzmann equation at a constant relaxation time, on r²SCAN's bands with spin–orbit coupling", "program": "The DFT code and BoltzTraP2 26.3.1", "known_error": "In our only tests with gaps over 1 eV in r²SCAN, on three oxides and TiCoSb, whose gaps reach 2.2 eV, it fell short of all 14 measured coefficients, typically by a third. Our checks add no k-points between the lines that a note describes, so a value can occasionally be off by several times what they show, above all where many bands cross near an edge, as in a supercell."}, "notes": ["Each mass is that of one parabolic band with as many electrons and the same conductivity or Seebeck coefficient.", "The values without an axis are for grains of all orientations side by side. In so low a symmetry the axes are the conductivity's principal ones, which are found anew at each doping and temperature.", "While one sign of carrier conducts, the coefficient depends on how the relaxation time changes with energy, and not on its length. The second set of values has scattering in proportion to the density of states, which in doped crystals missed measurements by more, nearly always falling short, and sometimes had the wrong sign.", "Doping only moves the Fermi level in the static crystal's bands, which is crude at 10²¹ per cm³. Phonon drag and polarons are left out, and whether the crystal can be so doped or so heated isn't calculated.", "The remaining notes are on the crystal's structure and ground state.", "The gap in r²SCAN is typically 20 to 30% too narrow, by our tests."], "structure": {"cell": {"a": 10.85, "b": 3.852, "c": 11.221, "beta": 111.95}, "sites": [["Y", "2e", 0.2019, 0.25, 0.051], ["In", "2e", 0.334, 0.25, 0.4387], ["In", "2e", 0.5962, 0.25, 0.1692], ["In", "2e", 0.9824, 0.25, 0.7048], ["S", "2e", 0.1049, 0.25, 0.4515], ["S", "2e", 0.2396, 0.25, 0.7976], ["S", "2e", 0.5616, 0.25, 0.3961], ["S", "2e", 0.5895, 0.25, 0.9283], ["S", "2e", 0.7606, 0.25, 0.7449], ["S", "2e", 0.9631, 0.25, 0.101]], "relaxed_in": "r²SCAN", "starting_structure": "a calculated one from the Alexandria database"}, "values": {"net_doping_per_cm3": [1e+18, 1e+19, 1e+20, 1e+21], "seebeck_coefficient_microvolt_per_K": {"300 K": [-308, -145, -87, -13], "600 K": [-464, -280, -144, -50], "900 K": [-563, -369, -199, -84]}, "seebeck_coefficient_with_scattering_by_density_of_states_microvolt_per_K": {"300 K": [-244, -70, 28, 61], "600 K": [-350, -159, -10, 45], "900 K": [-433, -238, -64, 31]}, "seebeck_coefficient_by_axis_microvolt_per_K": {"best conducting": {"300 K": [-312, -153, -98, -5], "600 K": [-478, -293, -152, null], "900 K": [-573, -378, -204, -86]}, "second": {"300 K": [-312, -151, -94, -8], "600 K": [-474, -290, -153, null], "900 K": [-570, -376, -202, -68]}, "third": {"300 K": [-296, -125, -37, -89], "600 K": [-417, -229, -89, -121], "900 K": [-518, -325, -167, -137]}}, "conductivity_over_relaxation_time_1e18_per_ohm_m_s": {"300 K": [0.12, 1.0, 6.0, 18], "600 K": [0.075, 0.71, 5.0, 19], "900 K": [0.048, 0.47, 3.8, 18]}, "conductivity_over_relaxation_time_by_axis_1e18_per_ohm_m_s": {"best conducting": {"300 K": [0.13, 1.2, 8.1, 28], "600 K": [0.093, 0.88, 6.8, 26], "900 K": [0.063, 0.61, 5.2, 25]}, "second": {"300 K": [0.13, 1.2, 7.4, 22], "600 K": [0.088, 0.83, 6.3, 26], "900 K": [0.059, 0.57, 4.8, 23]}, "third": {"300 K": [0.088, 0.74, 2.6, 4.4], "600 K": [0.045, 0.4, 2.0, 5.8], "900 K": [0.023, 0.22, 1.5, 6.3]}}, "undoped_seebeck_coefficient_microvolt_per_K": {"900 K": -559}, "undoped_seebeck_coefficient_with_scattering_by_density_of_states_microvolt_per_K": {"900 K": -838}, "undoped_seebeck_coefficient_by_axis_microvolt_per_K": {"best conducting": {"900 K": -502}, "second": {"900 K": -634}, "third": {"900 K": -516}}, "undoped_conductivity_over_relaxation_time_1e18_per_ohm_m_s": {"900 K": 0.0004}, "undoped_conductivity_over_relaxation_time_by_axis_1e18_per_ohm_m_s": {"best conducting": {"900 K": 0.0005}, "second": {"900 K": 0.00049}, "third": {"900 K": 0.0002}}, "undoped_carriers_of_each_sign_per_cm3": {"900 K": 6600000000000000.0}, "fermi_level_above_the_conduction_band_bottom_eV": {"300 K": [-0.02, 0.06, 0.18, 0.41], "600 K": [-0.13, -0.01, 0.14, 0.38], "900 K": [-0.29, -0.11, 0.08, 0.35]}, "conductivity_mass_in_electron_masses": {"300 K": [0.24, 0.27, 0.47, 1.6], "600 K": [0.37, 0.4, 0.56, 1.5], "900 K": [0.59, 0.6, 0.74, 1.5]}, "seebeck_mass_in_electron_masses": {"300 K": [0.23, 0.27, 0.66, 0.45], "600 K": [0.4, 0.43, 0.62, 0.85], "900 K": [0.57, 0.59, 0.68, 0.98]}, "highest_power_factor_over_relaxation_time_1e10_W_per_m_K2_s": {"300 K": 4.6, "600 K": 10, "900 K": 16}, "doping_at_that_power_factor_per_cm3": {"300 K": 1e+20, "600 K": 1e+20, "900 K": 2e+20}, "seebeck_coefficient_at_that_power_factor_microvolt_per_K": {"300 K": -82, "600 K": -136, "900 K": -156}, "with_a_coefficient_of_at_least_100_microvolt_per_K": {"highest_power_factor_over_relaxation_time_1e10_W_per_m_K2_s": {"300 K": 3.9}, "doping_at_that_power_factor_per_cm3": {"300 K": 5e+19}, "seebeck_coefficient_at_that_power_factor_microvolt_per_K": {"300 K": -100}}, "gap_of_these_bands_eV": 1.57}, "ground_state": {"method": "r²SCAN", "program": "dft", "energy_above_hull_meV_per_atom": 34, "magnetic_order": "none"}, "notes_on_the_results": {"notes": ["The bands have a gap of 1.57 eV, against a gap of 1.57 eV without spin–orbit coupling.", "Within 0.3 eV of their bottom, the conduction bands have minima at Γ (one valley) and at the zone-boundary point k = (0.5, 0, −0.5) (one valley, 0.13 eV higher). Here k is in the reciprocal axes of the conventional cell. Valleys with a barrier of under 15 meV between them count as one. Where two bands cross, the interpolation can make the crossing look like a valley.", "The sums count the calculated bands' states within 1.2 eV of the band edges, with BoltzTraP2's limit on the Fermi function's argument (fd._FD_XMAX) set to 60. For the second set, our script finds the mean squared velocity at each energy in bins of 0.005 meV, on up to eight randomly shifted k-meshes.", "BoltzTraP2 interpolated the bands from 425 k-points that symmetry leaves distinct, and misses further points near the edges by about 1 meV. The crystal's lattice planes lie up to 10.4 Å apart, so each k-point near a band edge was put on a line of 12 across the zone, at right angles to those planes. As a check, the sums were repeated with lines of half as many, and with a Fourier series that is smoother from one line to the next, each time with other random shifts. That changes the given tables of Seebeck coefficients and conductivities by 3% or less, with a coefficient's size taken as at least 86 μV/K and at most 500. Any that it changes by over 5%, or doesn't give, is null, as is an axis's coefficient wherever its conductivity is. So is any mass or power factor that rests on one, or itself changes by over 10%, or whose best doping isn't settled.", "The undoped values hang on the gap, and the coefficient above all on the assumption that electrons and holes have the same relaxation time. At 900 K they hold only for a perfect crystal, since a real one's defects can outnumber so few carriers. At 300 and 600 K so few carriers cross the gap that they aren't given.", "The highest power factor is sought among the dopings of 10¹⁷ to 10²¹ per cm³ that give the coefficient the carriers' own sign, and leave the Fermi level within 0.5 eV of the gap. At 300 K its coefficient is under 100 μV/K in size, so the carriers' own conduction of heat would leave a poor thermoelectric."]}, "run_times": {"this_property": ["r²SCAN+SOC single point with band energies, 3 runs (20 atoms, 24 k-points): from 36 s (bands at 42 k-points) to 3.2 min (bands at 145 k-points) on 16 vCPUs (Intel Xeon), summing to 4.8 min.", "r²SCAN+SOC single point with band energies, 2 runs (20 atoms, 24 k-points, bands at 127 k-points): 83 to 97 s each on 16 vCPUs (Intel Xeon).", "BoltzTraP2, band interpolation and Boltzmann transport, 3 runs (20 atoms, 18 bands): from 13 s to 18 s (both of those: 425 irreducible k-points) on 4 vCPUs (Intel Xeon), summing to 45 s.", "BoltzTraP2, band interpolation and search for valleys (20 atoms, 18 bands, 177 irreducible k-points): 2 s on 4 vCPUs (Intel Xeon).", "Together these used 2.1 vCPU-hours."]}}